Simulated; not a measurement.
{"formula": "YPt8", "space_group": "I4/mmm", "property": "orbital make-up of the electronic states", "method": {"name": "r²SCAN, with Löwdin's projections of the states", "program": "our DFT code", "known_error": "In our tests on 61 crystals, our DFT code and VASP agreed within 0.05 eV on a centre and 1 point on a share nine times in ten, but another choice of orbitals often changes a share by 10 to 60% of itself, and typically moves a centre by 0.1 eV, or by 0.3 for an early metal's d and 0.7 for a metal's p."}, "notes": ["Our DFT code projects the states on free atoms' orbitals, made orthogonal by Löwdin's method, and our own script averages over energy, so counts and shares are approximate.", "A shell's centre is the mean energy of the middle 80% of its filled states, over all its element's atoms, and its marks are the means around their 10% and 90% points. Its count includes its share of the bonds, so a formally empty shell has one too.", "Energies are from the Fermi level, and states are counted down to −12 eV, or −17 for Y 4d. A shell may have gaps between its marks, so its centre is a mean and needn't be a level. Weight in a distant band can pull a mark far out, and the centre too.", "Densities of states are of both spins, and are converged to about 5%, except beside narrow peaks and in dips. Those at the Fermi level are averaged over about 0.1 eV, so beside a steep edge they take in its tail.", "The rest of the states lies in shells that aren't named, such as most elements' outer s, or in no orbital, as between the atoms. Most metals' empty p shells aren't projected on, so their neighbours' counts and shares take in part of that weight.", "The d shell of Y is wide enough to take in part of the neighbours' states, so its weight in the filled states and at the Fermi level can be too high.", "These states are calculated without spin–orbit coupling, which would split Pt 5d."], "values": {"filled_shells": {"Y 4d": {"electrons_per_atom": 2.2, "centre_eV": -3.45, "lower_mark_eV": -6.1, "upper_mark_eV": -1.0}, "Pt 5d": {"electrons_per_atom": 9.0, "centre_eV": -3.15, "lower_mark_eV": -5.6, "upper_mark_eV": -0.8}}, "states_at_the_fermi_level_per_eV_per_atom": 1.07, "mean_states_per_eV_per_atom_in_ranges_from_the_fermi_level": {"−1.5 to 0 eV": 1.26, "−0.3 to 0 eV": 1.0, "0 to 0.3 eV": 0.87, "0 to 1.5 eV": 0.42}, "shares_at_the_fermi_level_percent": {"Pt 5d": 92, "Y 4d": 1, "the rest": 7}, "states_at_the_fermi_level_per_eV_per_atom_of_its_element": {"Y 4d": 0.14, "Pt 5d": 1.1}}, "structure": {"cell": {"a": 8.519, "c": 4.003}, "sites": [["Y", "2a", 0, 0, 0], ["Pt", "8h", 0.331, 0.331, 0], ["Pt", "8i", 0.3348, 0, 0]], "relaxed_in": "r²SCAN", "starting_structure": "a calculated one from the Alexandria database"}, "ground_state": {"method": "r²SCAN", "program": "our DFT code", "energy_above_hull_meV_per_atom": 50, "magnetic_order": "none"}, "notes_on_the_results": {"notes": ["Within 1.5 eV of the Fermi level the density of states, per eV and atom and averaged over about 0.1 eV, is highest (1.59) at −0.80 eV. Within 1.5 eV of the Fermi level it is lowest (0.20) at the upper end of that range."]}, "run_times": {"this_property": ["Our DFT code, r²SCAN single point with density of states (9 atoms, 10×10×10 k-mesh, 18×18×18 k-mesh for the density of states): 33 s on 16 vCPUs (AMD EPYC)."]}}